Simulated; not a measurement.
{"formula": "CoMo2Sb2O10", "space_group": "C2/c", "property": "effective masses", "method": {"name": "r²SCAN+U without spin–orbit coupling or phonons, as the bare bands' conductivity masses, averaged over each edge's carriers at 300 K", "program": "The DFT code and BoltzTraP2 26.3.1"}, "notes": ["The layers lie in the bc plane.", "A carrier's mass is the harmonic mean over directions.", "The distance to the next band is the least at one k-point, among the states within 0.1 eV of the edge.", "A density-of-states mass is that of one band with both spins which would hold as many carriers.", "The moments are held in their order, which a real crystal may have lost at 300 K. Another order, even of nearly the same energy, can halve or double a heavy mass.", "Values are capped at 50 mₑ. A heavier mass is only rough, and the interpolation's noise can make it far too light.", "These masses can depend strongly on the U, and with the same U two codes differed by a quarter in one of our tests. Real carriers in such a crystal may hop as small polarons, which are left out.", "The remaining notes are on the crystal's structure and ground state.", "In our tests on oxides, the gap in r²SCAN with a U missed measured ones by 0.5 eV on average, and was about as often too wide as too narrow.", "r²SCAN+U can choose the wrong magnetic order, or give one to a crystal that really has none."], "caution": "Some of these results are doubtful; see the notes after them.", "structure": {"cell": {"a": 27.614, "b": 5.825, "c": 5.019, "beta": 94.74}, "sites": [["Co", "4e", 0, 0.1608, 0.25], ["Mo", "8f", 0.0825, 0.3097, 0.7723], ["Sb", "8f", 0.1915, 0.2943, 0.2047], ["O", "8f", 0.0399, 0.1285, 0.9224], ["O", "8f", 0.048, 0.3873, 0.4515], ["O", "8f", 0.1232, 0.4076, 0.0991], ["O", "8f", 0.1257, 0.1251, 0.6782], ["O", "8f", 0.2129, 0.4053, 0.8636]], "relaxed_in": "r²SCAN+U (U = 2.3 eV on Co and 2.7 eV on Mo)", "starting_structure": "a calculated one from the Open Quantum Materials Database"}, "values": {"electron_mass_mₑ": 3.4, "electron_masses_by_direction_mₑ": {"along c": 1.7, "along b": 3.7, "normal to the bc plane": "over 50"}, "electron_mass_within_layers_mₑ": 2.3, "electron_density_of_states_mass_mₑ": 2.3, "effective_density_of_conduction_states_at_300_K_per_cm3": 8.8e+19, "conduction_bottom_at": "Γ", "distance_to_the_next_conduction_band_of_its_spin_eV": 0.17, "distance_to_the_conduction_bottom_of_the_other_spin_eV": 0.18, "hole_mass_mₑ": 3.2, "hole_masses_by_direction_mₑ": {"at 13° from the normal to the ab plane": 2.0, "along b": 4.2, "at 13° from a": 5.5}, "hole_mass_within_layers_mₑ": 2.8, "hole_density_of_states_mass_mₑ": 2.0, "effective_density_of_valence_states_at_300_K_per_cm3": 7e+19, "valence_top_at": "Γ", "distance_to_the_next_valence_band_of_its_spin_eV": 0.0, "distance_to_the_valence_top_of_the_other_spin_eV": 0.05}, "ground_state": {"method": "r²SCAN+U", "program": "dft", "energy_above_hull_meV_per_atom": 80, "magnetic_order": "ferromagnetic", "kind_of_order_is_decided_in_this_method": false}, "notes_on_the_results": {"notes": ["Electrons, whose edge lies at Γ: 1.66 mₑ along c, 3.70 along b and 1000 normal to the bc plane, with a harmonic mean of 3.43. Within the layers the mass runs from 1.66 mₑ along c to 3.70 along b, with a harmonic mean of 2.29. Their density-of-states mass, that of one band with both spins which would hold as many carriers as all their valleys do, is 2.31 mₑ. At the edge's own wavevector, the next band of its spin lies 0.59 eV higher. Among the states within 0.1 eV of the edge, that vertical distance falls to about 0.17 eV. The other spin's edge lies about 0.18 eV higher.", "The remaining notes are on the crystal's structure and ground state.", "The magnetic order is undecided, since the lowest states are too close to rank with confidence.", "The gap depends on the order: in r²SCAN+U and on the same k-points, another state, with opposed spins and no net moment, has a gap that is 0.24 eV wider."], "on_the_method": {"known_error": "We have no test on magnets or on bands as narrow as its electrons' and holes', whose masses depend strongly on the functional and the U, and whose real carriers often hop as small polarons."}}, "run_times": {"this_property": ["r²SCAN+U single point with band energies, 5 runs (30 atoms, 128 k-points, spin-polarised): from 47 s (bands at 41 k-points) to 2.8 min (bands at 320 k-points) on 16 vCPUs (AMD EPYC), summing to 9.6 min.", "BoltzTraP2, band interpolation and Boltzmann transport (30 atoms, 13 bands, 466 irreducible k-points): 6 s on 4 vCPUs (Intel Xeon).", "Together these used 2.6 vCPU-hours."]}}